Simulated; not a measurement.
{"material": "HfNi₂Ga on 3C-SiC(001)", "family": "contacts to silicon carbide", "design": {"semiconductor": "3C-SiC", "face": "(001)", "contact": "HfNi2Ga"}, "name": "HfNi₂Ga on 3C-SiC(001)", "semiconductor": "3C-SiC", "semiconductor_face": "(001)", "contact": "HfNi2Ga", "contact_structure": "relaxed from COD 1523077", "contact_space_group": "Fm-3m", "spin": "none, so any magnetic order is left out", "terminating_element": null, "segregated_element": null, "method": "Periodic cells of alternating semiconductor and contact, each with two interfaces and its own orientation of the contact, which takes the strain. The learned potential PET-MAD chose each cell's endings and arrangement. Our DFT code then relaxed all but the semiconductor's middle in r²SCAN (PAW, 480 eV). A barrier joins r²SCAN's Fermi level to the bulk's HSE06 band edges through the electrostatic potential in that middle, with spin–orbit coupling in the valence edge. It and the interface energy are means of the cell's two interfaces. The interface energy is against the bulk semiconductor and the strained contact, whose strain energy is the learned potential's, at the chemical potentials given, which are in the middle of any range that is left free, and against the pure element for any added atoms. That with no reservoir has each cell at the potentials that favour it least, of those that the two crystals allow. A relaxation has settled once its forces are under 0.12 eV/Å and the next step promises under 0.03 eV, or once they are under 0.35 eV/Å and two steps have gained under 0.03 eV.", "check_against_measurements": {"summary": "This method failed its comparison with measurements on such contacts. Against 8 published barriers of cleanly laid or reacted contacts on bare 6H-SiC, it was 0.39 eV off (root mean square), and 0.18 eV too high on average. Seven more, on oxygen-covered 3C-SiC, were 0.71 eV too low. Over all 15, the difference between two contacts was 0.51 eV off, which is worse than the 0.41 eV of predicting none, and had the right sign in only 12 of 23 pairs that differ by 0.2 eV or more. Most compounds, and interface energies, are unchecked. The calculated gaps are 0.11 to 0.14 eV under the measured ones in Hara's thesis (Kyoto University). So these values are this method's, and aren't known to be a real contact's.", "properties": {}}, "notes": ["with one cell, the barrier is that of the arrangement found, and another search could give a different one", "every interface is clean and at 0 K; the search lets the outer 3 to 4 Å of each crystal mix, which for a reactive metal can take up most or all of the contact, as that may be only 11 Å thick", "the search is short and can miss the lowest arrangement, and the barriers have no image lowering or band bending", "the k-mesh is shifted to leave out the zone's centre, so states at a band's very edge aren't sampled; a negative barrier means that the Fermi level lies in the band, and its size is rough", "VASP supplied the band edges' small steps from the k-mesh to the true extrema, and the spin–orbit shift"], "electron_barrier_eV": 0.78, "hole_barrier_eV": 1.44, "hse06_band_gap_eV": 2.22, "interface_energy_J_per_m2": 1.08, "interface_energy_with_no_reservoir_J_per_m2": 2.0, "values_are": "means over the cells", "cells_without_a_result": 0, "barrier_standard_error_eV": 0.27, "barrier_standard_error_is": "from the 0.27 eV by which such a contact's cells usually scatter", "chemical_potentials_against_the_elements_eV": {"Si": -0.36, "C": -0.36, "Hf": -0.74, "Ni": -0.37, "Ga": -0.74}, "cells": [{"contact_face": "(100)", "contact_strains_percent": [2.2, 2.2], "area_angstrom2": 37.9, "formula": "C36Ga8Hf8Ni20Si40", "electron_barrier_eV": 0.78, "hole_barrier_eV": 1.44, "interface_energy_J_per_m2": 1.08, "k_mesh": [4, 4, 1], "largest_force_eV_per_angstrom": 0.045, "relaxation_settled": true, "thickest_mixed_layer_angstrom": 0.0, "contact_atoms": 36, "contact_atoms_over_3.6_angstrom_from_the_semiconductors": 20, "structure_from_the_learned_potential": {"lattice_angstrom": [[6.157, 0.0, 0.0], [0.0, 6.157, 0.0], [-3.079, -0.014, 34.393]], "species": ["Ni", "Ni", "Ni", "Ni", "Hf", "Hf", "Ga", "Ga", "Ni", "Ni", "Ni", "Ni", "Si", "Si", "Si", "Si", "C", "C", "C", "C", "Si", "Si", "Si", "Si", "C", "C", "C", "C", "Si", "Si", "Si", "Si", "C", "C", "C", "C", "Si", "Si", "Si", "Si", "C", "C", "C", "C", "Si", "Si", "Si", "Si", "C", "C", "C", "C", "Si", "Si", "Si", "Si", "C", "C", "C", "C", "Si", "Si", "Si", "Si", "C", "C", "C", "C", "Si", "Si", "Si", "Si", "C", "C", "C", "C", "Si", "Si", "Si", "Si", "C", "C", "C", "C", "Si", "Si", "Si", "Si", "Ni", "Ni", "Ni", "Ni", "Ga", "Ga", "Hf", "Hf", "Ni", "Ni", "Ni", "Ni", "Ga", "Ga", "Hf", "Hf", "Ni", "Ni", "Ni", "Ni", "Ga", "Ga", "Hf", "Hf"], "cartesian_positions_angstrom": [[6.151, 4.63, -14.828], [3.073, 1.552, -14.828], [0.007, 1.546, -14.823], [3.087, 4.624, -14.823], [1.543, 6.161, -13.386], [4.622, 3.082, -13.385], [1.542, 3.086, -13.346], [4.62, 6.165, -13.346], [0.003, 1.543, -12.068], [3.081, 4.622, -12.068], [0.003, 4.624, -12.068], [3.08, 1.545, -12.068], [4.618, 1.552, -10.375], [4.618, 4.615, -10.375], [1.54, 4.63, -10.375], [1.54, 1.537, -10.375], [1.539, 3.084, -9.264], [4.618, 0.005, -9.265], [1.539, 0.005, -9.248], [4.618, 3.084, -9.247], [6.158, 3.083, -8.174], [3.08, 0.005, -8.174], [3.078, 3.083, -8.173], [6.156, 6.162, -8.174], [3.078, 1.543, -7.081], [6.157, 4.623, -7.082], [3.077, 4.623, -7.082], [-0.001, 1.544, -7.081], [1.539, 4.62, -5.991], [1.539, 1.541, -5.991], [4.618, 4.619, -5.992], [4.618, 1.542, -5.991], [1.539, 0.002, -4.899], [1.539, 3.081, -4.899], [4.617, 0.001, -4.9], [4.617, 3.081, -4.899], [3.079, 3.079, -3.81], [3.079, 0.0, -3.81], [6.157, 3.079, -3.81], [6.157, 0.0, -3.81], [3.079, 4.618, -2.721], [3.079, 1.539, -2.721], [6.157, 4.618, -2.721], [6.157, 1.539, -2.721], [4.618, 1.539, -1.633], [4.618, 4.618, -1.633], [1.539, 1.539, -1.633], [1.539, 4.618, -1.633], [4.618, 3.079, -0.544], [4.618, 0.0, -0.544], [1.539, 3.079, -0.544], [1.539, 0.0, -0.544], [0.0, 0.0, 0.544], [0.0, 3.079, 0.544], [3.079, 0.0, 0.544], [3.079, 3.079, 0.544], [0.0, 1.539, 1.633], [0.0, 4.618, 1.633], [3.079, 1.539, 1.633], [3.079, 4.618, 1.633], [1.539, 4.618, 2.721], [1.539, 1.539, 2.721], [4.618, 4.618, 2.721], [4.618, 1.539, 2.721], [1.539, 0.0, 3.81], [1.539, 3.079, 3.81], [4.618, 0.0, 3.81], [4.618, 3.079, 3.81], [3.079, 3.076, 4.902], [3.078, -0.002, 4.902], [6.157, 3.076, 4.902], [6.158, -0.003, 4.902], [3.079, 4.615, 5.992], [6.158, 1.537, 5.992], [6.158, 4.615, 5.992], [3.079, 1.537, 5.991], [4.618, 4.614, 7.083], [4.619, 1.534, 7.083], [1.54, 1.535, 7.083], [1.54, 4.613, 7.083], [4.618, 3.074, 8.156], [1.54, 6.152, 8.158], [1.539, 3.074, 8.172], [4.618, 6.152, 8.173], [6.151, 3.075, 9.282], [3.086, 3.074, 9.281], [3.072, -0.004, 9.284], [0.008, -0.004, 9.284], [3.084, 1.537, 10.974], [0.004, 4.61, 10.974], [3.083, 4.609, 10.974], [6.16, 1.536, 10.974], [4.622, 6.153, 12.248], [1.544, 3.075, 12.25], [1.545, -0.005, 12.287], [4.623, 3.073, 12.294], [3.08, 4.613, 13.729], [0.006, 1.53, 13.729], [3.076, 1.538, 13.732], [0.002, 4.62, 13.732], [4.622, 3.076, 15.192], [1.543, 6.155, 15.191], [4.618, 6.155, 15.197], [1.539, 3.076, 15.198], [6.159, 4.615, 16.644], [3.081, 1.537, 16.644], [6.153, 1.54, 16.65], [3.075, 4.618, 16.65], [1.543, 3.074, 18.105], [4.621, 6.153, 18.105], [1.538, 6.158, 18.099], [4.616, 3.079, 18.1]]}, "structure_relaxed_in_r2scan": {"lattice_angstrom": [[6.157, 0.0, 0.0], [0.0, 6.157, 0.0], [-3.076, -0.01, 34.375]], "species": ["Ni", "Ni", "Ni", "Ni", "Hf", "Hf", "Ga", "Ga", "Ni", "Ni", "Ni", "Ni", "Si", "Si", "Si", "Si", "C", "C", "C", "C", "Si", "Si", "Si", "Si", "C", "C", "C", "C", "Si", "Si", "Si", "Si", "C", "C", "C", "C", "Si", "Si", "Si", "Si", "C", "C", "C", "C", "Si", "Si", "Si", "Si", "C", "C", "C", "C", "Si", "Si", "Si", "Si", "C", "C", "C", "C", "Si", "Si", "Si", "Si", "C", "C", "C", "C", "Si", "Si", "Si", "Si", "C", "C", "C", "C", "Si", "Si", "Si", "Si", "C", "C", "C", "C", "Si", "Si", "Si", "Si", "Ni", "Ni", "Ni", "Ni", "Ga", "Ga", "Hf", "Hf", "Ni", "Ni", "Ni", "Ni", "Ga", "Ga", "Hf", "Hf", "Ni", "Ni", "Ni", "Ni", "Ga", "Ga", "Hf", "Hf"], "cartesian_positions_angstrom": [[6.152, 4.627, -14.793], [3.074, 1.549, -14.793], [0.004, 1.543, -14.792], [3.084, 4.621, -14.792], [1.541, 6.16, -13.381], [4.62, 3.081, -13.379], [1.539, 3.085, -13.319], [4.618, 6.164, -13.319], [0.003, 1.542, -12.059], [3.08, 4.621, -12.059], [0.0, 4.622, -12.059], [3.077, 1.544, -12.059], [4.619, 1.54, -10.371], [4.618, 4.621, -10.37], [1.54, 4.619, -10.371], [1.54, 1.543, -10.37], [1.54, 3.081, -9.273], [4.618, 0.002, -9.273], [1.54, 0.002, -9.266], [4.618, 3.081, -9.267], [6.157, 3.08, -8.18], [3.079, 0.002, -8.18], [3.079, 3.08, -8.18], [6.158, 6.159, -8.18], [3.079, 1.541, -7.088], [6.157, 4.619, -7.088], [3.079, 4.619, -7.088], [0.0, 1.541, -7.088], [1.54, 4.619, -5.995], [1.54, 1.54, -5.995], [4.618, 4.619, -5.995], [4.618, 1.54, -5.995], [1.539, 0.001, -4.903], [1.539, 3.079, -4.903], [4.618, 0.001, -4.903], [4.618, 3.079, -4.903], [3.079, 3.079, -3.81], [3.079, 0.0, -3.81], [6.157, 3.079, -3.81], [6.157, 0.0, -3.81], [3.079, 4.618, -2.721], [3.079, 1.539, -2.721], [6.157, 4.618, -2.721], [6.157, 1.539, -2.721], [4.618, 1.539, -1.633], [4.618, 4.618, -1.633], [1.539, 1.539, -1.633], [1.539, 4.618, -1.633], [4.618, 3.079, -0.544], [4.618, 0.0, -0.544], [1.539, 3.079, -0.544], [1.539, 0.0, -0.544], [0.0, 0.0, 0.544], [0.0, 3.079, 0.544], [3.079, 0.0, 0.544], [3.079, 3.079, 0.544], [0.0, 1.539, 1.633], [0.0, 4.618, 1.633], [3.079, 1.539, 1.633], [3.079, 4.618, 1.633], [1.539, 4.618, 2.721], [1.539, 1.539, 2.721], [4.618, 4.618, 2.721], [4.618, 1.539, 2.721], [1.539, 0.0, 3.81], [1.539, 3.079, 3.81], [4.618, 0.0, 3.81], [4.618, 3.079, 3.81], [3.079, 3.078, 4.903], [3.078, -0.001, 4.902], [6.157, 3.078, 4.903], [6.157, -0.0, 4.902], [3.079, 4.617, 5.996], [6.157, 1.538, 5.996], [6.157, 4.617, 5.996], [3.079, 1.538, 5.996], [4.618, 4.617, 7.088], [4.618, 1.538, 7.088], [1.539, 1.538, 7.088], [1.539, 4.617, 7.088], [4.618, 3.077, 8.174], [1.54, 6.156, 8.175], [1.539, 3.077, 8.18], [4.618, 6.156, 8.182], [6.158, 3.076, 9.278], [3.078, 3.076, 9.277], [3.079, -0.002, 9.281], [-0.001, -0.002, 9.279], [3.082, 1.542, 10.967], [0.003, 4.614, 10.967], [3.082, 4.61, 10.967], [6.161, 1.538, 10.967], [4.62, 6.155, 12.225], [1.542, 3.076, 12.228], [1.545, -0.003, 12.285], [4.624, 3.075, 12.291], [3.081, 4.613, 13.701], [0.006, 1.531, 13.7], [3.079, 1.539, 13.702], [0.003, 4.621, 13.702], [4.62, 3.077, 15.185], [1.542, 6.155, 15.184], [4.618, 6.155, 15.17], [1.54, 3.077, 15.171], [6.158, 4.617, 16.641], [3.079, 1.537, 16.641], [6.156, 1.538, 16.644], [3.078, 4.618, 16.644], [1.541, 3.074, 18.1], [4.62, 6.153, 18.1], [1.539, 6.156, 18.113], [4.618, 3.078, 18.113]]}}], "notes_on_the_results": {"notes": ["the search could add or remove atoms at the chemical potentials given, as if from a reservoir, and the interface energy includes what that gained; had the two crystals been their only source, with pure elements left over, the same cells would give 2.00 J/m², or less if those elements reacted in turn"]}, "run_times": ["structure search with the learned potential PET-MAD (112 atoms): 777 s on 16 vCPUs (AMD EPYC).", "r²SCAN relaxation in our DFT code (112 atoms): 98 s on 16 vCPUs (Intel Xeon).", "r²SCAN single point in our DFT code (112 atoms): 311 s on 16 vCPUs (AMD EPYC)."]}